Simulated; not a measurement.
{"formula": "RbKHg2Cl6", "space_group": "C2/c", "property": "Bader charges", "method": {"name": "r²SCAN+rVV10, with Bader's analysis of the density", "program": "our DFT code", "known_error": "In our tests on over 100 crystals, our DFT code's and VASP's mean charges of an element differed by 0.01 e in the median, and by about 0.3 e at most, in perchlorates, where our DFT code's match a calculation with all the electrons."}, "notes": ["Sites are numbered by element in the order of the structure's list, and are given only where an element's atoms differ by 0.05 e or more.", "A Bader charge is not an oxidation state: in a salt it's usually smaller, and in an alloy it also counts how the atoms share the space.", "Our own script averages the atoms' charges, and gives any maximum of the density on a bond between two like atoms of a non-metal or metalloid to those atoms.", "The values leave out spin–orbit coupling.", "The remaining notes are on the crystal's structure and ground state.", "The gap of a halide in r²SCAN+rVV10 is typically 25 to 35% too narrow, by our tests."], "caution": "The crystal's structure or ground state is in some doubt; see the notes after the results.", "values": {"mean_charges_e": {"Rb": 0.87, "K": 0.84, "Hg": 0.9, "Cl": -0.59}, "charges_of_unlike_sites_e": {"Cl1": -0.51, "Cl2": -0.53, "Cl3": -0.72}, "mean_basin_volumes_Å3": {"Rb": 27.4, "K": 20.5, "Hg": 24.0, "Cl": 33.3}}, "structure": {"cell": {"a": 14.568, "b": 11.588, "c": 7.348, "beta": 103.89}, "sites": [["Rb", "4e", 0, 0.1778, 0.25], ["K", "4e", 0, 0.5565, 0.25], ["Hg", "8f", 0.2416, 0.3997, 0.1869], ["Cl", "8f", 0.1226, 0.0277, 0.608], ["Cl", "8f", 0.1306, 0.2755, -0.0064], ["Cl", "8f", 0.1453, 0.4001, 0.4999]], "relaxed_in": "r²SCAN+rVV10", "starting_structure": "a calculated one from the Alexandria database"}, "ground_state": {"method": "r²SCAN+rVV10", "program": "our DFT code", "energy_above_hull_meV_per_atom": 59, "magnetic_order": "none"}, "notes_on_the_results": {"notes": ["The remaining notes are on the crystal's structure and ground state.", "The crystal's relaxation moved far from the starting structure."]}, "run_times": {"this_property": ["Our DFT code, r²SCAN+rVV10 single point with Bader charges (20 atoms, 64 k-points): 24 s on 16 vCPUs (Intel Xeon)."]}}